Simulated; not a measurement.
{"formula": "PdGaSb", "space_group": "P4_2/mmc", "property": "plasma frequency and Fermi velocity", "method": {"name": "r²SCAN", "program": "The DFT code and BoltzTraP2 26.3.1", "known_error": "In our tests on 28 metals, its plasma frequencies missed the measured ones by 13% in the median and were mostly too high, most of all in the magnets Fe and FeSn, at 1.7 and 2.6 times the measured."}, "notes": ["BoltzTraP2 interpolated the bands from 2662 irreducible k-points. The sums over the Fermi surface are at 300 K, without spin–orbit coupling. The plasma frequency is Drude's, unscreened. All electrons are taken to have one mean free path λ, which isn't calculated. Correlations that make electrons heavier are left out."], "structure": {"cell": {"a": 4.383, "c": 6.464}, "sites": [["Pd", "2c", 0, 0.5, 0], ["Ga", "2e", 0, 0, 0.25], ["Sb", "2f", 0.5, 0.5, 0.25]], "relaxed_in": "r²SCAN", "starting_structure": "a calculated one from the Alexandria database"}, "values": {"plasma_frequency_eV": 6.04, "rms_fermi_velocity_1e5_m_per_s": 8.88, "resistivity_times_mean_free_path_1e-16_ohm_m2": 12.6, "lowest_plasma_frequency_eV": 5.44, "highest_plasma_frequency_eV": 6.31, "resistivity_times_mean_free_path_along_best_axis_1e-16_ohm_m2": 11.7, "resistivity_times_mean_free_path_along_worst_axis_1e-16_ohm_m2": 14.6}, "ground_state": {"method": "r²SCAN", "program": "dft", "energy_above_hull_meV_per_atom": 144, "magnetic_order": "none"}, "notes_on_the_results": {"notes": ["The plasma frequency is 6.31 eV in the ab plane and 5.44 along c, with a root mean square of 6.04. On their own k-mesh, these sums have 0.37 states per eV and atom at the Fermi level.", "The resistivity times λ is 11.7 × 10⁻¹⁶ Ω m² in the ab plane and 14.6 along c, with a harmonic mean of 12.6."]}, "run_times": {"this_property": ["r²SCAN single point with band energies, 2 runs (6 atoms, 384 k-points): 15 s (bands at 72 k-points) and 16 s (bands at 165 k-points) on 4 vCPUs (Intel Xeon).", "r²SCAN single point with band energies, 8 runs (6 atoms, 384 k-points): from 7 s (bands at 320 k-points) to 17 s (bands at 1,331 k-points) on 16 vCPUs, summing to 93 s.", "BoltzTraP2, band interpolation and Boltzmann transport, 5 runs (6 atoms, 4 bands): from 8 s (165 irreducible k-points) to 50 s (2,662 irreducible k-points) on 4 vCPUs (AMD EPYC), summing to 86 s.", "Together these used 33 vCPU-minutes."]}}